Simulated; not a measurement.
{"material": "amorphous Al₀.₉Ca₀.₁O₁.₄₅ on 4H-SiC", "family": "amorphous insulators on GaN and silicon carbide", "design": {"channel": "4H-SiC", "host": "Al", "guest": "Ca", "share": 0.1, "nitrogen": 0}, "what": "one periodic stack of amorphous Al₀.₉Ca₀.₁O₁.₄₅ and 4H-SiC(0001), with two interfaces", "formula": "Al42Ca5C120H24O80Si120", "method": "Quenched from the melt with the learned potential PET-MAD, and partly relaxed in r²SCAN with the channel's inner planes held. The barriers use this stack's line-up, HSE06 edges for the channel, and dielectric-dependent PBE0 edges for the vibrating glass. The channel is two mirrored halves, whose backs are capped with hydrogen and face each other across a gap.", "check_against_measurements": {"summary": "Barriers for holes were compared with 18 photoemission values from three groups, mostly of simple oxides on GaN. A change of insulator within one group's values was 0.63 eV off, against 1.03 eV for predicting no change, but among the metal oxides alone it was hardly better than predicting no change. Barriers for electrons failed the same check (1.6 eV off, no better than no change), and oxynitrides, the interface's own dipole and the other properties are unchecked.", "properties": {"barrier for holes": {"bar": "missed, with an error in a change of 0.63 eV, where 0.5 was allowed and predicting no change gives 1.03", "least_change_taken_as_resolved": "0.65 eV"}}, "failed": {"barrier for electrons": "an error in a change of 1.63 eV, against a bar of 0.50 and 1.60 for predicting no change"}}, "known_limit": "Against 12 measured cases on GaN and SiC, ten of this method's conduction edges were within about 0.8 eV, as often high as low. MgO's was about 3 eV too low, and that of an oxide of Al and Ti 1.5 eV too high. So a change in the barrier for electrons between insulators was no better than predicting none.", "caveats": ["By our own rule, a cell is partly crystallised if its cations' strongest Bragg peak is over half a perfect crystal's. Glassy ones have 0.15 to 0.4 of it, and some lie between.", "The hybrid's gaps of these glasses can miss those of real films by about 2 eV either way. Silica's is 9.9 eV against a measured 8.9 (Afanas'ev and Stesmans, 2000), and MgO's barriers on GaN are 2.3 eV for holes and 0.1 for electrons, against a measured 1.2 and 2.8 (Supardan and colleagues, 2019)."], "against_photoemission": "This very pair wasn't compared. In the check's Al₂O₃ on 4H-SiC, the insulator's conduction edge over the channel's valence edge is 0.82 eV below one group's measured value, and the barrier for holes is 0.71 eV above one group's measured value. This design may miss by another amount.", "quench_ps": 13.8, "partly_crystallised": false, "strongest_bragg_peak_of_the_cations": 0.262, "barriers_ev": {"electrons": 1.282, "holes": 2.66}, "r2scan_gap_at_one_k_point_ev": 1.349, "largest_force_left_ev_angstrom": 0.078, "structure_from_learned_potential": {"lattice_angstrom": [[9.228, 5.328, 0.0], [-9.228, 5.328, 0.0], [0.0, 0.0, 45.149]], "sites_fractional": [["Si", 0.9999, 0.5046, 0.6062], ["Si", 0.1674, 0.8356, 0.6084], ["Si", 0.9966, 0.0001, 0.6078], ["Si", 0.1605, 0.3411, 0.6091], ["Si", 0.334, 0.6719, 0.6084], ["Si", 0.3313, 0.1699, 0.5993], ["Si", 0.496, 0.5051, 0.6074], ["Si", 0.6686, 0.8423, 0.6064], ["Si", 0.5035, 0.0047, 0.6069], ["Si", 0.661, 0.3344, 0.6075], ["Si", 0.831, 0.6635, 0.6094], ["Si", 0.8364, 0.1785, 0.6043], ["C", 0.1684, 0.6721, 0.5933], ["C", 0.3333, 0.0029, 0.5931], ["C", 0.1636, 0.1708, 0.5948], ["C", 0.3302, 0.5035, 0.5941], ["C", 0.4999, 0.8363, 0.5928], ["C", 0.4973, 0.3384, 0.5924], ["C", 0.6668, 0.6706, 0.5944], ["C", 0.8352, 0.007, 0.5922], ["C", 0.6655, 0.1713, 0.5928], ["C", 0.8292, 0.5001, 0.5933], ["C", 0.999, 0.8336, 0.5949], ["C", 0.0014, 0.3401, 0.5912], ["Si", 0.1671, 0.6675, 0.5515], ["Si", 0.3331, 0.9996, 0.5506], ["Si", 0.1653, 0.1676, 0.5511], ["Si", 0.3324, 0.5011, 0.5518], ["Si", 0.4999, 0.8334, 0.5513], ["Si", 0.5002, 0.3348, 0.5503], ["Si", 0.6669, 0.6675, 0.5519], ["Si", 0.8334, 0.0007, 0.5509], ["Si", 0.6667, 0.1675, 0.551], ["Si", 0.8326, 0.5, 0.5516], ["Si", 0.9992, 0.8323, 0.5521], ["Si", 0.0007, 0.3349, 0.5505], ["C", 0.1667, 0.5, 0.5374], ["C", 0.3333, 0.8333, 0.5374], ["C", 0.1667, 1.0, 0.5374], ["C", 0.3333, 0.3333, 0.5374], ["C", 0.5, 0.6667, 0.5374], ["C", 0.5, 0.1667, 0.5374], ["C", 0.6667, 0.5, 0.5374], ["C", 0.8333, 0.8333, 0.5374], ["C", 0.6667, 1.0, 0.5374], ["C", 0.8333, 0.3333, 0.5374], ["C", 0.0, 0.6667, 0.5374], ["C", 0.0, 0.1667, 0.5374], ["Si", 0.1667, 0.5, 0.4954], ["Si", 0.3333, 0.8333, 0.4954], ["Si", 0.1667, 1.0, 0.4954], ["Si", 0.3333, 0.3333, 0.4954], ["Si", 0.5, 0.6667, 0.4954], ["Si", 0.5, 0.1667, 0.4954], ["Si", 0.6667, 0.5, 0.4954], ["Si", 0.8333, 0.8333, 0.4954], ["Si", 0.6667, 1.0, 0.4954], ["Si", 0.8333, 0.3333, 0.4954], ["Si", 0.0, 0.6667, 0.4954], ["Si", 0.0, 0.1667, 0.4954], ["C", 0.1667, 0.6667, 0.4815], ["C", 0.3333, 0.0, 0.4815], ["C", 0.1667, 0.1667, 0.4815], ["C", 0.3333, 0.5, 0.4815], ["C", 0.5, 0.8333, 0.4815], ["C", 0.5, 0.3333, 0.4815], ["C", 0.6667, 0.6667, 0.4815], ["C", 0.8333, 0.0, 0.4815], ["C", 0.6667, 0.1667, 0.4815], ["C", 0.8333, 0.5, 0.4815], ["C", 0.0, 0.8333, 0.4815], ["C", 0.0, 0.3333, 0.4815], ["Si", 0.1667, 0.6667, 0.4397], ["Si", 0.3333, 0.0, 0.4397], ["Si", 0.1667, 0.1667, 0.4397], ["Si", 0.3333, 0.5, 0.4397], ["Si", 0.5, 0.8333, 0.4397], ["Si", 0.5, 0.3333, 0.4397], ["Si", 0.6667, 0.6667, 0.4397], ["Si", 0.8333, 0.0, 0.4397], ["Si", 0.6667, 0.1667, 0.4397], ["Si", 0.8333, 0.5, 0.4397], ["Si", 0.0, 0.8333, 0.4397], ["Si", 0.0, 0.3333, 0.4397], ["C", 1.0, 0.5, 0.4259], ["C", 0.1667, 0.8333, 0.4259], ["C", 0.0, 0.0, 0.4259], ["C", 0.1667, 0.3333, 0.4259], ["C", 0.3333, 0.6667, 0.4259], ["C", 0.3333, 0.1667, 0.4259], ["C", 0.5, 0.5, 0.4259], ["C", 0.6667, 0.8333, 0.4259], ["C", 0.5, 1.0, 0.4259], ["C", 0.6667, 0.3333, 0.4259], ["C", 0.8333, 0.6667, 0.4259], ["C", 0.8333, 0.1667, 0.4259], ["Si", 1.0, 0.5, 0.3839], ["Si", 0.1667, 0.8333, 0.3839], ["Si", 0.0, 0.0, 0.3839], ["Si", 0.1667, 0.3333, 0.3839], ["Si", 0.3333, 0.6667, 0.3839], ["Si", 0.3333, 0.1667, 0.3839], ["Si", 0.5, 0.5, 0.3839], ["Si", 0.6667, 0.8333, 0.3839], ["Si", 0.5, 1.0, 0.3839], ["Si", 0.6667, 0.3333, 0.3839], ["Si", 0.8333, 0.6667, 0.3839], ["Si", 0.8333, 0.1667, 0.3839], ["C", 0.1667, 0.6667, 0.3699], ["C", 0.3333, 0.0, 0.3699], ["C", 0.1667, 0.1667, 0.3699], ["C", 0.3333, 0.5, 0.3699], ["C", 0.5, 0.8333, 0.3699], ["C", 0.5, 0.3333, 0.3699], ["C", 0.6667, 0.6667, 0.3699], ["C", 0.8333, 0.0, 0.3699], ["C", 0.6667, 0.1667, 0.3699], ["C", 0.8333, 0.5, 0.3699], ["C", 0.0, 0.8333, 0.3699], ["C", 0.0, 0.3333, 0.3699], ["H", 0.1667, 0.6667, 0.3462], ["H", 0.3333, 0.0, 0.3462], ["H", 0.1667, 0.1667, 0.3462], ["H", 0.3333, 0.5, 0.3462], ["H", 0.5, 0.8333, 0.3462], ["H", 0.5, 0.3333, 0.3462], ["H", 0.6667, 0.6667, 0.3462], ["H", 0.8333, 0.0, 0.3462], ["H", 0.6667, 0.1667, 0.3462], ["H", 0.8333, 0.5, 0.3462], ["H", 0.0, 0.8333, 0.3462], ["H", 0.0, 0.3333, 0.3462], ["Si", 0.9994, 0.5023, 0.999], ["Si", 0.1678, 0.8319, 0.9995], ["Si", 0.999, 0.0008, 0.0007], ["Si", 0.1719, 0.3373, 0.9997], ["Si", 0.3356, 0.6694, 0.0016], ["Si", 0.3281, 0.16, 0.9969], ["Si", 0.5026, 0.5012, 0.0003], ["Si", 0.6699, 0.8373, 0.9994], ["Si", 0.5065, 0.9988, 0.9987], ["Si", 0.6704, 0.3322, 0.9994], ["Si", 0.835, 0.6665, 0.0], ["Si", 0.8363, 0.1721, 0.0014], ["C", 0.1653, 0.6659, 0.014], ["C", 0.3362, 0.9989, 0.0121], ["C", 0.1669, 0.1667, 0.0133], ["C", 0.3378, 0.5014, 0.0148], ["C", 0.5043, 0.8343, 0.0144], ["C", 0.4991, 0.3304, 0.0115], ["C", 0.6699, 0.6691, 0.0129], ["C", 0.8343, 0.0029, 0.0141], ["C", 0.6682, 0.1675, 0.0146], ["C", 0.8341, 0.5016, 0.014], ["C", 0.0001, 0.8335, 0.0136], ["C", 0.0037, 0.338, 0.0132], ["Si", 0.1659, 0.6664, 0.0557], ["Si", 0.3341, 1.0, 0.0548], ["Si", 0.167, 0.1668, 0.0554], ["Si", 0.3342, 0.5, 0.0561], ["Si", 0.5011, 0.8339, 0.0558], ["Si", 0.4991, 0.332, 0.0548], ["Si", 0.6671, 0.6672, 0.0556], ["Si", 0.8332, 0.0006, 0.0559], ["Si", 0.6665, 0.1666, 0.0558], ["Si", 0.8337, 0.5005, 0.0558], ["Si", 1.0, 0.8331, 0.0557], ["Si", 0.0008, 0.3347, 0.0556], ["C", 0.1667, 0.5, 0.0696], ["C", 0.3333, 0.8333, 0.0696], ["C", 0.1667, 1.0, 0.0696], ["C", 0.3333, 0.3333, 0.0696], ["C", 0.5, 0.6667, 0.0696], ["C", 0.5, 0.1667, 0.0696], ["C", 0.6667, 0.5, 0.0696], ["C", 0.8333, 0.8333, 0.0696], ["C", 0.6667, 1.0, 0.0696], ["C", 0.8333, 0.3333, 0.0696], ["C", 0.0, 0.6667, 0.0696], ["C", 0.0, 0.1667, 0.0696], ["Si", 0.1667, 0.5, 0.1115], ["Si", 0.3333, 0.8333, 0.1115], ["Si", 0.1667, 1.0, 0.1115], ["Si", 0.3333, 0.3333, 0.1115], ["Si", 0.5, 0.6667, 0.1115], ["Si", 0.5, 0.1667, 0.1115], ["Si", 0.6667, 0.5, 0.1115], ["Si", 0.8333, 0.8333, 0.1115], ["Si", 0.6667, 1.0, 0.1115], ["Si", 0.8333, 0.3333, 0.1115], ["Si", 0.0, 0.6667, 0.1115], ["Si", 0.0, 0.1667, 0.1115], ["C", 0.1667, 0.6667, 0.1255], ["C", 0.3333, 0.0, 0.1255], ["C", 0.1667, 0.1667, 0.1255], ["C", 0.3333, 0.5, 0.1255], ["C", 0.5, 0.8333, 0.1255], ["C", 0.5, 0.3333, 0.1255], ["C", 0.6667, 0.6667, 0.1255], ["C", 0.8333, 0.0, 0.1255], ["C", 0.6667, 0.1667, 0.1255], ["C", 0.8333, 0.5, 0.1255], ["C", 0.0, 0.8333, 0.1255], ["C", 0.0, 0.3333, 0.1255], ["Si", 0.1667, 0.6667, 0.1673], ["Si", 0.3333, 0.0, 0.1673], ["Si", 0.1667, 0.1667, 0.1673], ["Si", 0.3333, 0.5, 0.1673], ["Si", 0.5, 0.8333, 0.1673], ["Si", 0.5, 0.3333, 0.1673], ["Si", 0.6667, 0.6667, 0.1673], ["Si", 0.8333, 0.0, 0.1673], ["Si", 0.6667, 0.1667, 0.1673], ["Si", 0.8333, 0.5, 0.1673], ["Si", 0.0, 0.8333, 0.1673], ["Si", 0.0, 0.3333, 0.1673], ["C", 1.0, 0.5, 0.1811], ["C", 0.1667, 0.8333, 0.1811], ["C", 0.0, 0.0, 0.1811], ["C", 0.1667, 0.3333, 0.1811], ["C", 0.3333, 0.6667, 0.1811], ["C", 0.3333, 0.1667, 0.1811], ["C", 0.5, 0.5, 0.1811], ["C", 0.6667, 0.8333, 0.1811], ["C", 0.5, 1.0, 0.1811], ["C", 0.6667, 0.3333, 0.1811], ["C", 0.8333, 0.6667, 0.1811], ["C", 0.8333, 0.1667, 0.1811], ["Si", 1.0, 0.5, 0.2231], ["Si", 0.1667, 0.8333, 0.2231], ["Si", 0.0, 0.0, 0.2231], ["Si", 0.1667, 0.3333, 0.2231], ["Si", 0.3333, 0.6667, 0.2231], ["Si", 0.3333, 0.1667, 0.2231], ["Si", 0.5, 0.5, 0.2231], ["Si", 0.6667, 0.8333, 0.2231], ["Si", 0.5, 1.0, 0.2231], ["Si", 0.6667, 0.3333, 0.2231], ["Si", 0.8333, 0.6667, 0.2231], ["Si", 0.8333, 0.1667, 0.2231], ["C", 0.1667, 0.6667, 0.237], ["C", 0.3333, 0.0, 0.237], ["C", 0.1667, 0.1667, 0.237], ["C", 0.3333, 0.5, 0.237], ["C", 0.5, 0.8333, 0.237], ["C", 0.5, 0.3333, 0.237], ["C", 0.6667, 0.6667, 0.237], ["C", 0.8333, 0.0, 0.237], ["C", 0.6667, 0.1667, 0.237], ["C", 0.8333, 0.5, 0.237], ["C", 0.0, 0.8333, 0.237], ["C", 0.0, 0.3333, 0.237], ["H", 0.1667, 0.6667, 0.2607], ["H", 0.3333, 0.0, 0.2607], ["H", 0.1667, 0.1667, 0.2607], ["H", 0.3333, 0.5, 0.2607], ["H", 0.5, 0.8333, 0.2607], ["H", 0.5, 0.3333, 0.2607], ["H", 0.6667, 0.6667, 0.2607], ["H", 0.8333, 0.0, 0.2607], ["H", 0.6667, 0.1667, 0.2607], ["H", 0.8333, 0.5, 0.2607], ["H", 0.0, 0.8333, 0.2607], ["H", 0.0, 0.3333, 0.2607], ["Al", 0.5118, 0.5254, 0.7397], ["O", 0.5272, 0.662, 0.7679], ["Al", 0.1437, 0.0564, 0.939], ["O", 0.643, 0.5012, 0.8586], ["O", 0.438, 0.0303, 0.7713], ["O", 0.8995, 0.7063, 0.7023], ["Al", 0.5587, 0.7926, 0.7364], ["Al", 0.8334, 0.3087, 0.8245], ["O", 0.697, 0.5545, 0.7486], ["O", 0.5345, 0.9939, 0.9637], ["O", 0.8351, 0.181, 0.9645], ["O", 0.7593, 0.1534, 0.8521], ["O", 0.1859, 0.8544, 0.7442], ["O", 0.9901, 0.9931, 0.964], ["O", 0.6423, 0.4221, 0.9152], ["Al", 0.8523, 0.0468, 0.847], ["O", 0.3696, 0.3493, 0.8812], ["O", 0.6349, 0.4848, 0.6903], ["Al", 0.973, 0.3564, 0.6653], ["O", 0.7687, 0.312, 0.7466], ["O", 0.827, 0.0146, 0.9198], ["Al", 0.3551, 0.9986, 0.8651], ["O", 0.8974, 0.1366, 0.7518], ["O", 0.3429, 0.6875, 0.6449], ["O", 0.3705, 0.5724, 0.915], ["O", 0.7208, 0.8741, 0.861], ["O", 0.6988, 0.146, 0.7969], ["Al", 0.2812, 0.2, 0.7133], ["Al", 0.3496, 0.5074, 0.8812], ["Al", 0.6598, 0.5558, 0.9382], ["O", 0.0325, 0.6443, 0.9059], ["Al", 0.8444, 0.8684, 0.9357], ["O", 0.2224, 0.7126, 0.7962], ["O", 0.491, 0.4982, 0.6436], ["Al", 0.5392, 0.3567, 0.8842], ["Al", 0.1172, 0.9292, 0.769], ["O", 0.791, 0.4368, 0.8065], ["O", 0.849, 0.1907, 0.6409], ["Al", 0.8427, 0.0328, 0.6561], ["O", 0.6897, 0.1546, 0.9181], ["O", 0.3401, 0.8732, 0.697], ["O", 0.1924, 0.8446, 0.6444], ["Al", 0.7085, 0.6998, 0.8728], ["Al", 0.1694, 0.41, 0.8309], ["O", 0.5125, 0.1836, 0.8735], ["O", 0.4956, 0.9965, 0.6423], ["O", 0.3724, 0.9981, 0.826], ["O", 0.9014, 0.9943, 0.8143], ["O", 0.6883, 0.8702, 0.6425], ["O", 0.825, 0.6479, 0.6454], ["O", 0.9784, 0.5041, 0.9615], ["O", 0.4961, 0.6407, 0.7112], ["O", 0.8936, 0.7324, 0.8631], ["Al", 0.8916, 0.8314, 0.8045], ["O", 0.1371, 0.348, 0.6443], ["O", 0.387, 0.1233, 0.7263], ["O", 0.0638, 0.3815, 0.7003], ["O", 0.6945, 0.8571, 0.9625], ["Al", 0.3893, 0.6906, 0.7885], ["O", 0.178, 0.4853, 0.867], ["O", 0.6932, 0.3393, 0.9639], ["Al", 0.5162, 0.0133, 0.8039], ["O", 0.998, 0.5002, 0.6415], ["Al", 0.5376, 0.8205, 0.8528], ["Al", 0.7135, 0.4165, 0.7702], ["Ca", 0.0681, 0.1905, 0.7875], ["O", 0.1391, 0.1821, 0.9143], ["O", 0.0723, 0.8523, 0.8062], ["Al", 0.3994, 0.173, 0.7648], ["O", 0.3373, 0.2531, 0.6765], ["Ca", 0.6675, 0.7048, 0.6761], ["O", 0.3352, 0.6643, 0.9664], ["O", 0.8493, 0.0814, 0.6913], ["O", 0.9283, 0.8476, 0.7642], ["O", 0.983, 0.0023, 0.6436], ["O", 0.5957, 0.9796, 0.7374], ["O", 0.2986, 0.1363, 0.9612], ["O", 0.2196, 0.2752, 0.8348], ["O", 0.492, 0.9362, 0.8735], ["O", 0.8566, 0.4111, 0.6882], ["O", 0.717, 0.7092, 0.9134], ["Al", 0.9364, 0.4057, 0.7226], ["O", 0.0255, 0.5503, 0.7459], ["Al", 0.3537, 0.8486, 0.6601], ["Al", 0.0582, 0.8151, 0.8843], ["O", 0.309, 0.523, 0.8065], ["Al", 0.3374, 0.519, 0.9501], ["Al", 0.9758, 0.1828, 0.9078], ["O", 0.3518, 0.3639, 0.7331], ["Al", 0.8251, 0.7284, 0.7355], ["O", 0.1918, 0.8002, 0.8605], ["Al", 0.6343, 0.1191, 0.8817], ["Al", 0.4004, 0.9524, 0.7332], ["Al", 0.1912, 0.1877, 0.8719], ["Al", 0.8154, 0.5447, 0.6791], ["O", 0.4953, 0.6397, 0.8595], ["O", 0.8989, 0.4607, 0.8553], ["O", 0.208, 0.027, 0.876], ["O", 0.9989, 0.3257, 0.8145], ["Al", 0.2054, 0.8252, 0.822], ["O", 0.5076, 0.5168, 0.9627], ["O", 0.5057, 0.8427, 0.814], ["Ca", 0.4991, 0.4839, 0.8154], ["O", 0.5275, 0.3342, 0.7801], ["Ca", 0.2912, 0.4691, 0.6835], ["Ca", 0.122, 0.8885, 0.6912], ["Al", 0.1783, 0.6948, 0.7575], ["Al", 0.5141, 0.3643, 0.6648], ["Al", 0.0247, 0.4938, 0.8849], ["O", 0.6276, 0.326, 0.6425], ["O", 0.7561, 0.6613, 0.8137], ["Al", 0.0117, 0.6743, 0.9438], ["O", 0.1477, 0.8156, 0.9636], ["O", 0.7543, 0.8429, 0.7245], ["Al", 0.9111, 0.0377, 0.722], ["O", 0.018, 0.879, 0.9194], ["O", 0.9575, 0.3447, 0.9113], ["O", 0.1925, 0.3571, 0.9641], ["O", 0.8326, 0.6624, 0.9609], ["O", 0.365, 0.751, 0.7502], ["Al", 0.734, 0.1358, 0.7576], ["Al", 0.6902, 0.0208, 0.9445], ["Al", 0.8183, 0.3164, 0.9413], ["O", 0.9992, 0.1473, 0.8701], ["O", 0.2203, 0.1128, 0.7744], ["O", 0.0912, 0.0638, 0.7163], ["Al", 0.8122, 0.5599, 0.8387]]}, "structure_after_r2scan": {"lattice_angstrom": [[9.228, 5.328, 0.0], [-9.228, 5.328, 0.0], [0.0, 0.0, 45.149]], "sites_fractional": [["Si", 0.9987, 0.5027, 0.6063], ["Si", 0.1674, 0.8335, 0.609], ["Si", 0.9977, 0.9989, 0.6075], ["Si", 0.1603, 0.3392, 0.6082], ["Si", 0.3333, 0.6687, 0.6079], ["Si", 0.3314, 0.1681, 0.5996], ["Si", 0.4959, 0.5032, 0.6074], ["Si", 0.6669, 0.8371, 0.606], ["Si", 0.5027, 0.0016, 0.6074], ["Si", 0.6606, 0.3325, 0.6077], ["Si", 0.8306, 0.662, 0.6099], ["Si", 0.8352, 0.1743, 0.6052], ["C", 0.1674, 0.6697, 0.5934], ["C", 0.333, 0.0011, 0.5934], ["C", 0.1641, 0.1695, 0.5943], ["C", 0.3304, 0.5014, 0.5937], ["C", 0.4992, 0.8341, 0.5927], ["C", 0.4973, 0.3365, 0.5925], ["C", 0.6665, 0.6676, 0.5942], ["C", 0.8343, 0.0044, 0.5923], ["C", 0.6655, 0.169, 0.5934], ["C", 0.829, 0.4988, 0.5935], ["C", 0.9991, 0.8318, 0.5952], ["C", 0.9988, 0.3371, 0.5915], ["Si", 0.1667, 0.6672, 0.5517], ["Si", 0.3331, 0.9992, 0.5508], ["Si", 0.1657, 0.1674, 0.5509], ["Si", 0.3326, 0.5008, 0.5517], ["Si", 0.4998, 0.8331, 0.5513], ["Si", 0.5001, 0.3344, 0.5504], ["Si", 0.6668, 0.6668, 0.5519], ["Si", 0.8333, 0.0006, 0.551], ["Si", 0.6669, 0.1671, 0.5514], ["Si", 0.8325, 0.4997, 0.5517], ["Si", 0.9993, 0.8318, 0.5523], ["Si", 1.0, 0.3343, 0.5507], ["C", 0.1667, 0.5, 0.5374], ["C", 0.3333, 0.8333, 0.5374], ["C", 0.1667, 1.0, 0.5374], ["C", 0.3333, 0.3333, 0.5374], ["C", 0.5, 0.6667, 0.5374], ["C", 0.5, 0.1667, 0.5374], ["C", 0.6667, 0.5, 0.5374], ["C", 0.8333, 0.8333, 0.5374], ["C", 0.6667, 1.0, 0.5374], ["C", 0.8333, 0.3333, 0.5374], ["C", 0.0, 0.6667, 0.5374], ["C", 0.0, 0.1667, 0.5374], ["Si", 0.1667, 0.5, 0.4954], ["Si", 0.3333, 0.8333, 0.4954], ["Si", 0.1667, 1.0, 0.4954], ["Si", 0.3333, 0.3333, 0.4954], ["Si", 0.5, 0.6667, 0.4954], ["Si", 0.5, 0.1667, 0.4954], ["Si", 0.6667, 0.5, 0.4954], ["Si", 0.8333, 0.8333, 0.4954], ["Si", 0.6667, 1.0, 0.4954], ["Si", 0.8333, 0.3333, 0.4954], ["Si", 0.0, 0.6667, 0.4954], ["Si", 0.0, 0.1667, 0.4954], ["C", 0.1667, 0.6667, 0.4815], ["C", 0.3333, 0.0, 0.4815], ["C", 0.1667, 0.1667, 0.4815], ["C", 0.3333, 0.5, 0.4815], ["C", 0.5, 0.8333, 0.4815], ["C", 0.5, 0.3333, 0.4815], ["C", 0.6667, 0.6667, 0.4815], ["C", 0.8333, 0.0, 0.4815], ["C", 0.6667, 0.1667, 0.4815], ["C", 0.8333, 0.5, 0.4815], ["C", 0.0, 0.8333, 0.4815], ["C", 0.0, 0.3333, 0.4815], ["Si", 0.1667, 0.6667, 0.4397], ["Si", 0.3333, 0.0, 0.4397], ["Si", 0.1667, 0.1667, 0.4397], ["Si", 0.3333, 0.5, 0.4397], ["Si", 0.5, 0.8333, 0.4397], ["Si", 0.5, 0.3333, 0.4397], ["Si", 0.6667, 0.6667, 0.4397], ["Si", 0.8333, 0.0, 0.4397], ["Si", 0.6667, 0.1667, 0.4397], ["Si", 0.8333, 0.5, 0.4397], ["Si", 0.0, 0.8333, 0.4397], ["Si", 0.0, 0.3333, 0.4397], ["C", 1.0, 0.5, 0.4259], ["C", 0.1667, 0.8333, 0.4259], ["C", 0.0, 0.0, 0.4259], ["C", 0.1667, 0.3333, 0.4259], ["C", 0.3333, 0.6667, 0.4259], ["C", 0.3333, 0.1667, 0.4259], ["C", 0.5, 0.5, 0.4259], ["C", 0.6667, 0.8333, 0.4259], ["C", 0.5, 1.0, 0.4259], ["C", 0.6667, 0.3333, 0.4259], ["C", 0.8333, 0.6667, 0.4259], ["C", 0.8333, 0.1667, 0.4259], ["Si", 1.0, 0.5, 0.3839], ["Si", 0.1667, 0.8333, 0.3839], ["Si", 0.0, 0.0, 0.3839], ["Si", 0.1667, 0.3333, 0.3839], ["Si", 0.3333, 0.6667, 0.3839], ["Si", 0.3333, 0.1667, 0.3839], ["Si", 0.5, 0.5, 0.3839], ["Si", 0.6667, 0.8333, 0.3839], ["Si", 0.5, 1.0, 0.3839], ["Si", 0.6667, 0.3333, 0.3839], ["Si", 0.8333, 0.6667, 0.3839], ["Si", 0.8333, 0.1667, 0.3839], ["C", 0.1667, 0.6667, 0.3699], ["C", 0.3333, 0.0, 0.3699], ["C", 0.1667, 0.1667, 0.3699], ["C", 0.3333, 0.5, 0.3699], ["C", 0.5, 0.8333, 0.3699], ["C", 0.5, 0.3333, 0.3699], ["C", 0.6667, 0.6667, 0.3699], ["C", 0.8333, 0.0, 0.3699], ["C", 0.6667, 0.1667, 0.3699], ["C", 0.8333, 0.5, 0.3699], ["C", 0.0, 0.8333, 0.3699], ["C", 0.0, 0.3333, 0.3699], ["H", 0.1667, 0.6667, 0.3462], ["H", 0.3333, 0.0, 0.3462], ["H", 0.1667, 0.1667, 0.3462], ["H", 0.3333, 0.5, 0.3462], ["H", 0.5, 0.8333, 0.3462], ["H", 0.5, 0.3333, 0.3462], ["H", 0.6667, 0.6667, 0.3462], ["H", 0.8333, 0.0, 0.3462], ["H", 0.6667, 0.1667, 0.3462], ["H", 0.8333, 0.5, 0.3462], ["H", 0.0, 0.8333, 0.3462], ["H", 0.0, 0.3333, 0.3462], ["Si", 0.999, 0.4999, 0.9991], ["Si", 0.1675, 0.8293, 0.9998], ["Si", 0.9981, 0.9967, 0.0009], ["Si", 0.1704, 0.3338, 0.9998], ["Si", 0.3349, 0.6664, 0.0014], ["Si", 0.3278, 0.1568, 0.9973], ["Si", 0.5017, 0.4978, 0.0008], ["Si", 0.6683, 0.8329, 1.0], ["Si", 0.5061, 0.9959, 0.9989], ["Si", 0.6708, 0.329, 0.9995], ["Si", 0.8336, 0.6632, 0.0006], ["Si", 0.8355, 0.1679, 0.0017], ["C", 0.1656, 0.6636, 0.014], ["C", 0.3361, 0.9963, 0.0124], ["C", 0.1659, 0.1639, 0.0133], ["C", 0.3366, 0.4985, 0.0149], ["C", 0.5027, 0.8309, 0.0146], ["C", 0.4991, 0.3276, 0.0115], ["C", 0.6687, 0.6657, 0.0133], ["C", 0.8338, 0.9995, 0.0143], ["C", 0.6678, 0.1645, 0.0148], ["C", 0.8336, 0.4991, 0.0142], ["C", 0.9997, 0.8306, 0.0139], ["C", 0.0027, 0.3351, 0.0132], ["Si", 0.166, 0.6659, 0.0557], ["Si", 0.3342, 0.9994, 0.0549], ["Si", 0.1667, 0.1662, 0.0553], ["Si", 0.334, 0.4996, 0.056], ["Si", 0.5007, 0.8332, 0.0558], ["Si", 0.4992, 0.3314, 0.0548], ["Si", 0.6669, 0.6667, 0.0557], ["Si", 0.8331, 0.0, 0.056], ["Si", 0.6663, 0.1661, 0.0559], ["Si", 0.8336, 0.5, 0.0558], ["Si", 0.9998, 0.8325, 0.0557], ["Si", 0.0006, 0.3343, 0.0555], ["C", 0.1667, 0.5, 0.0696], ["C", 0.3333, 0.8333, 0.0696], ["C", 0.1667, 1.0, 0.0696], ["C", 0.3333, 0.3333, 0.0696], ["C", 0.5, 0.6667, 0.0696], ["C", 0.5, 0.1667, 0.0696], ["C", 0.6667, 0.5, 0.0696], ["C", 0.8333, 0.8333, 0.0696], ["C", 0.6667, 1.0, 0.0696], ["C", 0.8333, 0.3333, 0.0696], ["C", 0.0, 0.6667, 0.0696], ["C", 0.0, 0.1667, 0.0696], ["Si", 0.1667, 0.5, 0.1115], ["Si", 0.3333, 0.8333, 0.1115], ["Si", 0.1667, 1.0, 0.1115], ["Si", 0.3333, 0.3333, 0.1115], ["Si", 0.5, 0.6667, 0.1115], ["Si", 0.5, 0.1667, 0.1115], ["Si", 0.6667, 0.5, 0.1115], ["Si", 0.8333, 0.8333, 0.1115], ["Si", 0.6667, 1.0, 0.1115], ["Si", 0.8333, 0.3333, 0.1115], ["Si", 0.0, 0.6667, 0.1115], ["Si", 0.0, 0.1667, 0.1115], ["C", 0.1667, 0.6667, 0.1255], ["C", 0.3333, 0.0, 0.1255], ["C", 0.1667, 0.1667, 0.1255], ["C", 0.3333, 0.5, 0.1255], ["C", 0.5, 0.8333, 0.1255], ["C", 0.5, 0.3333, 0.1255], ["C", 0.6667, 0.6667, 0.1255], ["C", 0.8333, 0.0, 0.1255], ["C", 0.6667, 0.1667, 0.1255], ["C", 0.8333, 0.5, 0.1255], ["C", 0.0, 0.8333, 0.1255], ["C", 0.0, 0.3333, 0.1255], ["Si", 0.1667, 0.6667, 0.1673], ["Si", 0.3333, 0.0, 0.1673], ["Si", 0.1667, 0.1667, 0.1673], ["Si", 0.3333, 0.5, 0.1673], ["Si", 0.5, 0.8333, 0.1673], ["Si", 0.5, 0.3333, 0.1673], ["Si", 0.6667, 0.6667, 0.1673], ["Si", 0.8333, 0.0, 0.1673], ["Si", 0.6667, 0.1667, 0.1673], ["Si", 0.8333, 0.5, 0.1673], ["Si", 0.0, 0.8333, 0.1673], ["Si", 0.0, 0.3333, 0.1673], ["C", 1.0, 0.5, 0.1811], ["C", 0.1667, 0.8333, 0.1811], ["C", 0.0, 0.0, 0.1811], ["C", 0.1667, 0.3333, 0.1811], ["C", 0.3333, 0.6667, 0.1811], ["C", 0.3333, 0.1667, 0.1811], ["C", 0.5, 0.5, 0.1811], ["C", 0.6667, 0.8333, 0.1811], ["C", 0.5, 1.0, 0.1811], ["C", 0.6667, 0.3333, 0.1811], ["C", 0.8333, 0.6667, 0.1811], ["C", 0.8333, 0.1667, 0.1811], ["Si", 1.0, 0.5, 0.2231], ["Si", 0.1667, 0.8333, 0.2231], ["Si", 0.0, 0.0, 0.2231], ["Si", 0.1667, 0.3333, 0.2231], ["Si", 0.3333, 0.6667, 0.2231], ["Si", 0.3333, 0.1667, 0.2231], ["Si", 0.5, 0.5, 0.2231], ["Si", 0.6667, 0.8333, 0.2231], ["Si", 0.5, 1.0, 0.2231], ["Si", 0.6667, 0.3333, 0.2231], ["Si", 0.8333, 0.6667, 0.2231], ["Si", 0.8333, 0.1667, 0.2231], ["C", 0.1667, 0.6667, 0.237], ["C", 0.3333, 0.0, 0.237], ["C", 0.1667, 0.1667, 0.237], ["C", 0.3333, 0.5, 0.237], ["C", 0.5, 0.8333, 0.237], ["C", 0.5, 0.3333, 0.237], ["C", 0.6667, 0.6667, 0.237], ["C", 0.8333, 0.0, 0.237], ["C", 0.6667, 0.1667, 0.237], ["C", 0.8333, 0.5, 0.237], ["C", 0.0, 0.8333, 0.237], ["C", 0.0, 0.3333, 0.237], ["H", 0.1667, 0.6667, 0.2607], ["H", 0.3333, 0.0, 0.2607], ["H", 0.1667, 0.1667, 0.2607], ["H", 0.3333, 0.5, 0.2607], ["H", 0.5, 0.8333, 0.2607], ["H", 0.5, 0.3333, 0.2607], ["H", 0.6667, 0.6667, 0.2607], ["H", 0.8333, 0.0, 0.2607], ["H", 0.6667, 0.1667, 0.2607], ["H", 0.8333, 0.5, 0.2607], ["H", 0.0, 0.8333, 0.2607], ["H", 0.0, 0.3333, 0.2607], ["Al", 0.515, 0.4975, 0.7409], ["O", 0.5222, 0.6268, 0.7698], ["Al", 0.1424, 0.0349, 0.9401], ["O", 0.6425, 0.4785, 0.8592], ["O", 0.4318, 0.0126, 0.7705], ["O", 0.9033, 0.6902, 0.7042], ["Al", 0.5516, 0.7603, 0.7393], ["Al", 0.8346, 0.2879, 0.8256], ["O", 0.6982, 0.5241, 0.7502], ["O", 0.5352, 0.9898, 0.9641], ["O", 0.8342, 0.1724, 0.9648], ["O", 0.7588, 0.1344, 0.8526], ["O", 0.1833, 0.8216, 0.7457], ["O", 0.9877, 0.9811, 0.9642], ["O", 0.6327, 0.4072, 0.916], ["Al", 0.8534, 0.0287, 0.8471], ["O", 0.3655, 0.3288, 0.8815], ["O", 0.6381, 0.4815, 0.6908], ["Al", 0.9742, 0.3524, 0.6641], ["O", 0.7657, 0.2836, 0.7463], ["O", 0.8252, 0.0004, 0.9205], ["Al", 0.3543, 0.9762, 0.8657], ["O", 0.8936, 0.1097, 0.7513], ["O", 0.3414, 0.6797, 0.6445], ["O", 0.3739, 0.5586, 0.9151], ["O", 0.7222, 0.8563, 0.8611], ["O", 0.6948, 0.1204, 0.7968], ["Al", 0.2756, 0.1793, 0.7127], ["Al", 0.3507, 0.4894, 0.8816], ["Al", 0.6542, 0.5436, 0.9385], ["O", 0.0319, 0.6272, 0.9064], ["Al", 0.8388, 0.8523, 0.9369], ["O", 0.2183, 0.6816, 0.7979], ["O", 0.4894, 0.4948, 0.6436], ["Al", 0.5347, 0.3358, 0.8846], ["Al", 0.1224, 0.9008, 0.7715], ["O", 0.7942, 0.4141, 0.8072], ["O", 0.848, 0.1816, 0.6424], ["Al", 0.8396, 0.0191, 0.6556], ["O", 0.6907, 0.145, 0.9182], ["O", 0.3406, 0.8435, 0.6978], ["O", 0.1944, 0.8408, 0.6451], ["Al", 0.7072, 0.6809, 0.873], ["Al", 0.1659, 0.3794, 0.8322], ["O", 0.5092, 0.1628, 0.8741], ["O", 0.4941, 0.9908, 0.6428], ["O", 0.3691, 0.9707, 0.8265], ["O", 0.904, 0.9722, 0.815], ["O", 0.6851, 0.8587, 0.6418], ["O", 0.8249, 0.6453, 0.6461], ["O", 0.9795, 0.5034, 0.9618], ["O", 0.4886, 0.6092, 0.7132], ["O", 0.8922, 0.7121, 0.864], ["Al", 0.8941, 0.8085, 0.806], ["O", 0.1364, 0.3469, 0.6433], ["O", 0.3695, 0.0867, 0.7239], ["O", 0.0513, 0.3476, 0.6989], ["O", 0.6916, 0.8487, 0.9632], ["Al", 0.3867, 0.6608, 0.7907], ["O", 0.1772, 0.462, 0.8678], ["O", 0.6967, 0.3342, 0.9642], ["Al", 0.5099, 0.9912, 0.8029], ["O", 0.9963, 0.498, 0.6418], ["Al", 0.539, 0.8021, 0.853], ["Al", 0.7117, 0.3845, 0.7715], ["Ca", 0.0676, 0.1654, 0.7876], ["O", 0.136, 0.158, 0.9148], ["O", 0.0733, 0.8264, 0.8085], ["Al", 0.3937, 0.1617, 0.7623], ["O", 0.3398, 0.2617, 0.6783], ["Ca", 0.6774, 0.7132, 0.6795], ["O", 0.3354, 0.6591, 0.9661], ["O", 0.8139, 0.002, 0.6918], ["O", 0.9343, 0.8212, 0.7658], ["O", 0.9872, 0.0038, 0.6431], ["O", 0.5897, 0.9485, 0.7392], ["O", 0.2975, 0.1284, 0.9619], ["O", 0.2125, 0.2426, 0.8354], ["O", 0.4936, 0.9171, 0.8741], ["O", 0.8584, 0.4028, 0.6885], ["O", 0.7142, 0.6957, 0.9135], ["Al", 0.9306, 0.3788, 0.7222], ["O", 0.03, 0.5151, 0.7466], ["Al", 0.3547, 0.84, 0.6602], ["Al", 0.0581, 0.795, 0.8847], ["O", 0.3078, 0.4942, 0.8086], ["Al", 0.3368, 0.5127, 0.9504], ["Al", 0.9761, 0.1663, 0.9086], ["O", 0.3662, 0.3202, 0.7394], ["Al", 0.8262, 0.6992, 0.7382], ["O", 0.1934, 0.7764, 0.8621], ["Al", 0.6337, 0.1011, 0.882], ["Al", 0.3969, 0.9271, 0.7339], ["Al", 0.1875, 0.1635, 0.8728], ["Al", 0.8163, 0.5368, 0.679], ["O", 0.4987, 0.6215, 0.8602], ["O", 0.9004, 0.4411, 0.8563], ["O", 0.2047, 0.0019, 0.8769], ["O", 0.9962, 0.2972, 0.8155], ["Al", 0.2048, 0.7956, 0.8238], ["O", 0.506, 0.511, 0.9633], ["O", 0.5028, 0.8199, 0.8142], ["Ca", 0.5025, 0.4598, 0.8155], ["O", 0.5298, 0.3016, 0.7826], ["Ca", 0.2917, 0.4652, 0.6805], ["Ca", 0.128, 0.8664, 0.6946], ["Al", 0.1771, 0.6632, 0.7591], ["Al", 0.5161, 0.366, 0.6651], ["Al", 0.0276, 0.4775, 0.8858], ["O", 0.6274, 0.3243, 0.6429], ["O", 0.757, 0.6383, 0.8145], ["Al", 0.0109, 0.6742, 0.9433], ["O", 0.1474, 0.8141, 0.964], ["O", 0.7463, 0.8074, 0.73], ["Al", 0.9027, 0.002, 0.7231], ["O", 0.0149, 0.854, 0.9207], ["O", 0.961, 0.3306, 0.9124], ["O", 0.1906, 0.3526, 0.9643], ["O", 0.8281, 0.6584, 0.9613], ["O", 0.3634, 0.72, 0.7525], ["Al", 0.7304, 0.1078, 0.758], ["Al", 0.6894, 0.0115, 0.9449], ["Al", 0.8195, 0.3072, 0.9416], ["O", 0.9968, 0.1286, 0.871], ["O", 0.2153, 0.0841, 0.7749], ["O", 0.0864, 0.0445, 0.7154], ["Al", 0.8125, 0.5382, 0.8396]]}, "definitions": "The barrier for holes is the channel's valence edge less the insulator's, and that for electrons is the insulator's conduction edge less the channel's. By our own rule, the glass's valence edge passes over one filled level for every 20 anions, which in oxides usually puts it 0.2 to 0.7 eV under the highest, and with nitrogen can put it further. Its conduction edge passes over up to as many empty levels that are spread over fewer than ten atoms.", "run_times": ["r²SCAN and HSE06 on the channel's crystal (8 atoms): 8 s on 16 vCPUs (Intel Xeon).", "melt, quench and vibrations of the glass with PET-MAD, 6 runs (125 atoms): 3,064 to 3,245 s each on 4 vCPUs (AMD EPYC).", "r²SCAN relaxation of the glass in the DFT code, 6 runs (125 atoms): 121 to 544 s each on 16 vCPUs (AMD EPYC).", "levels of the glass in the DFT code, once with HSE06 and twice with dielectric-dependent PBE0, 6 runs (125 atoms): 179 to 250 s each on 16 vCPUs (AMD EPYC).", "melt and quench of the insulator on the channel with PET-MAD, 10 runs (295 atoms): 1,305 to 1,521 s each on 16 vCPUs (AMD EPYC).", "r²SCAN relaxation of the stack in the DFT code, 10 runs (391 atoms): 175 to 639 s each on 16 vCPUs (AMD EPYC, Intel Xeon)."]}